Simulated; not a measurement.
{"material": "amorphous Al₀.₈Si₀.₂O₁.₆ on monolayer WSe₂", "family": "amorphous insulators on monolayer channels", "design": {"channel": "WSe2", "host": "Al", "guest": "Si", "share": 0.2, "nitrogen": 0}, "what": "one periodic stack of amorphous Al₀.₈Si₀.₂O₁.₆ and monolayer WSe₂, with two interfaces", "formula": "Al44W12H8O92Se24Si11", "method": "A stack is periodic, with one perfect trigonal prismatic sheet of 12 formula units between the two faces of a film of the insulator. The film was melted and quenched alone by the learned potential PET-MAD, with every mass set to 25 u, and four hydrogens on each face, which extra anions balance (two H₂O in an oxide). Restraints kept it within 21 Å, the anions apart, and each hydrogen on an anion near its face. That potential, with D3's dispersion, laid the sheet on the film and set the stack's height. Then r²SCAN+rVV10 relaxed its atoms for up to about eight steps at Γ, and r²SCAN at one other k-point lined up the sheet and the film's middle by the potentials at their atoms. The insulator's edges are medians over 6 cells of the glass alone, which PET-MAD quenched and r²SCAN relaxed. They are from PBE0 with 1/ε∞ of exact exchange, in one snapshot of PET-MAD's zero-point and 300 K vibrations. The sheet is cut from the 2H crystal, as r²SCAN+rVV10 relaxes that. Its edges are the free sheet's in HSE06, each moved as spin–orbit coupling moves r²SCAN's. The code is our DFT code, but for the crystal, the spin–orbit shifts and the glass's ε∞, which are VASP's.", "check_against_measurements": {"summary": "This method failed its check, against 20 barriers for holes by photoemission on MoS₂ and WS₂ of one or more layers. A change of insulator was 1.31 eV off (root mean square), where 0.5 was allowed and predicting no change gives 1.28. The values were 1.0 eV off, and the worst, one each of TiO₂ and ZnO, 2.5 eV. Three changes of channel on silica were 0.95 eV off, against 0.57. Six conduction edges by internal photoemission were from 0.4 eV too low to 1.4 eV too high. These figures are from before hydrogen was tethered to the anions in the melt. The channel's gap, which the barrier for electrons subtracts, is unchecked, as are the density, the permittivity and the bonds.", "properties": {}}, "caveats": ["The barriers rest on the dipoles of the film's faces, which the potential and the assumed amount of hydrogen set, and the standard errors leave that out. The potential feels no long-range field, and nothing keeps a film unpolarised. So a stack's barriers are for the film's middle, between faces whose own can differ by 2 eV. An insulator that is grown on a sheet may meet it quite differently, and its screening of the sheet's gap isn't included.", "A stack has a gap if r²SCAN gives it over 0.3 eV at its one k-point. The others are averaged in, and the mean is unsound if they are the majority.", "By our own rule, a cell is partly crystallised if its cations' strongest Bragg peak is over half a perfect crystal's. Glassy ones have 0.15 to 0.4 of it, and some lie between.", "The hybrid's gaps of these glasses can miss those of real films by about 2 eV either way. Silica's is 9.9 eV against a measured 8.9 (Afanas'ev and Stesmans, 2000).", "The quick quench leaves defects in some films, such as molecules of water, or silicon with under four anions."], "this_stack": {"electron_barrier_ev": 1.243, "hole_barrier_ev": 4.533, "r2scan_gap_at_one_k_point_ev": 2.283}, "mean_of_all_stacks": {"electron_barrier_ev": 1.644, "hole_barrier_ev": 4.126, "percent_with_a_gap": 100.0}, "partly_crystallised": false, "strongest_bragg_peak_of_the_cations": 0.25, "closest_pair_across_without_hydrogen": {"atoms": "Se–O", "angstrom": 2.96}, "hydrogens_on_no_anion": 0, "oxygens_with_two_or_more_hydrogens": 1, "silicons_with_under_four_anions": 0, "quench_ps": 14.1, "structure_from_learned_potential": {"lattice_angstrom": [[11.424, 0.0, 0.0], [-5.712, 9.894, 0.0], [0.0, 0.0, 25.846]], "sites_fractional": [["W", 0.1757, 0.6704, 0.0632], ["Se", 0.8415, 0.3373, 0.9985], ["Se", 0.8414, 0.337, 0.1274], ["W", 0.3418, 0.004, 0.0627], ["Se", 0.01, 0.6701, 0.9993], ["Se", 0.0083, 0.6706, 0.1274], ["W", 0.1752, 0.1709, 0.0625], ["Se", 0.8425, 0.8385, 0.9993], ["Se", 0.8426, 0.8384, 0.1262], ["W", 0.3403, 0.5035, 0.0621], ["Se", 0.0085, 0.1711, 0.9982], ["Se", 0.0087, 0.1711, 0.1271], ["W", 0.5076, 0.8376, 0.0624], ["Se", 0.1741, 0.5039, 0.998], ["Se", 0.175, 0.5035, 0.1273], ["W", 0.5075, 0.3367, 0.0628], ["Se", 0.1753, 0.0039, 0.9981], ["Se", 0.1754, 0.0044, 0.127], ["W", 0.674, 0.6701, 0.0627], ["Se", 0.3417, 0.337, 0.9979], ["Se", 0.3413, 0.338, 0.1269], ["W", 0.8415, 0.0057, 0.0628], ["Se", 0.5086, 0.6706, 0.9983], ["Se", 0.5064, 0.6702, 0.126], ["W", 0.6746, 0.1703, 0.0629], ["Se", 0.3407, 0.8368, 0.9981], ["Se", 0.3421, 0.8377, 0.1273], ["W", 0.8419, 0.5037, 0.063], ["Se", 0.5082, 0.1706, 0.9983], ["Se", 0.508, 0.1707, 0.1273], ["W", 0.0101, 0.8376, 0.0627], ["Se", 0.6749, 0.5033, 0.9989], ["Se", 0.6745, 0.5041, 0.127], ["W", 0.0084, 0.3374, 0.0628], ["Se", 0.675, 0.0045, 0.9982], ["Se", 0.6742, 0.0035, 0.1273], ["O", 0.5926, 0.1103, 0.4408], ["Al", 0.5807, 0.9591, 0.4168], ["O", 0.3655, 0.0661, 0.6221], ["O", 0.7642, 0.212, 0.5159], ["Al", 0.57, 0.1097, 0.511], ["Al", 0.8756, 0.7344, 0.6741], ["O", 0.7934, 0.2712, 0.3705], ["O", 0.1314, 0.7946, 0.5682], ["O", 0.3627, 0.9876, 0.503], ["Al", 0.0004, 0.0685, 0.484], ["Al", 0.661, 0.2805, 0.4046], ["O", 0.4427, 0.8815, 0.6534], ["Al", 0.7037, 0.503, 0.625], ["O", 0.3755, 0.6631, 0.8811], ["O", 0.8801, 0.8787, 0.6575], ["Al", 0.0018, 0.8422, 0.4503], ["O", 0.0402, 0.2042, 0.8253], ["Al", 0.6662, 0.9906, 0.2979], ["O", 0.012, 0.8848, 0.3784], ["O", 0.7386, 0.6933, 0.3308], ["Al", 0.8058, 0.9548, 0.6916], ["Si", 0.054, 0.5857, 0.3364], ["O", 0.8824, 0.6455, 0.6164], ["O", 0.1858, 0.7889, 0.7753], ["Al", 0.3796, 0.7399, 0.3367], ["O", 0.5663, 0.7138, 0.6536], ["O", 0.7614, 0.9123, 0.2745], ["O", 0.5862, 0.7376, 0.8269], ["Si", 0.9307, 0.7179, 0.8494], ["O", 0.2034, 0.3487, 0.7501], ["Al", 0.3201, 0.125, 0.5071], ["Al", 0.6024, 0.6435, 0.7091], ["O", 0.2893, 0.5904, 0.6749], ["Si", 0.3479, 0.4653, 0.3316], ["O", 0.7609, 0.1573, 0.2713], ["O", 0.7208, 0.3954, 0.5755], ["O", 0.674, 0.9928, 0.7197], ["Al", 0.0614, 0.5924, 0.464], ["O", 0.9341, 0.5859, 0.5219], ["Al", 0.8506, 0.1551, 0.3881], ["Al", 0.1045, 0.1939, 0.3166], ["O", 0.8387, 0.2113, 0.7771], ["O", 0.3347, 0.0201, 0.8264], ["O", 0.8413, 0.0305, 0.5294], ["O", 0.3589, 0.2547, 0.4588], ["O", 0.969, 0.2094, 0.3367], ["O", 0.0687, 0.4472, 0.8468], ["O", 0.8756, 0.8957, 0.4649], ["Si", 0.4153, 0.1141, 0.7749], ["O", 0.5142, 0.0254, 0.2946], ["Al", 0.3694, 0.3757, 0.7735], ["Al", 0.1175, 0.6091, 0.8141], ["Al", 0.3009, 0.5883, 0.5337], ["Al", 0.7069, 0.5271, 0.4451], ["O", 0.6542, 0.4306, 0.3798], ["Si", 0.2125, 0.868, 0.8315], ["O", 0.6004, 0.0715, 0.5798], ["O", 0.0572, 0.0308, 0.2908], ["O", 0.9741, 0.6644, 0.3229], ["Al", 0.3355, 0.2046, 0.628], ["O", 0.864, 0.6744, 0.9077], ["Al", 0.4121, 0.7173, 0.6427], ["Al", 0.0616, 0.4054, 0.614], ["O", 0.7402, 0.3912, 0.4598], ["O", 0.9266, 0.1537, 0.4444], ["Si", 0.0031, 0.6471, 0.5798], ["O", 0.3163, 0.5746, 0.3553], ["O", 0.9539, 0.0925, 0.7292], ["Al", 0.6144, 0.0065, 0.6578], ["Al", 0.552, 0.1811, 0.6157], ["O", 0.8609, 0.6726, 0.427], ["Al", 0.2256, 0.8248, 0.5116], ["O", 0.4658, 0.1743, 0.3737], ["Si", 0.1237, 0.9889, 0.3375], ["Al", 0.5549, 0.3795, 0.553], ["O", 0.9588, 0.7207, 0.7261], ["O", 0.4783, 0.5434, 0.7538], ["O", 0.6929, 0.7655, 0.5377], ["Al", 0.4191, 0.6076, 0.8182], ["O", 0.0682, 0.561, 0.7389], ["O", 0.5305, 0.8006, 0.3011], ["O", 0.6368, 0.1692, 0.6729], ["Si", 0.7453, 0.8854, 0.4983], ["O", 0.19, 0.1392, 0.3666], ["O", 0.9625, 0.6058, 0.8286], ["Al", 0.3529, 0.2284, 0.3932], ["O", 0.229, 0.6691, 0.5006], ["Al", 0.6395, 0.7286, 0.2827], ["Al", 0.1804, 0.4983, 0.7221], ["O", 0.1099, 0.776, 0.4597], ["Al", 0.1635, 0.374, 0.8206], ["O", 0.9998, 0.4556, 0.2996], ["Al", 0.8258, 0.3997, 0.5184], ["O", 0.2266, 0.7506, 0.8624], ["Si", 0.0922, 0.712, 0.7243], ["O", 0.4993, 0.5432, 0.3061], ["O", 0.0371, 0.5404, 0.6054], ["Al", 0.877, 0.2898, 0.3076], ["O", 0.5716, 0.1594, 0.7808], ["O", 0.2107, 0.2046, 0.6624], ["O", 0.2418, 0.9548, 0.3268], ["O", 0.8132, 0.9746, 0.8142], ["O", 0.3951, 0.244, 0.7716], ["O", 0.2084, 0.4466, 0.5761], ["O", 0.9397, 0.2658, 0.5787], ["O", 0.7587, 0.0143, 0.631], ["Al", 0.5841, 0.6805, 0.5865], ["O", 0.2365, 0.3465, 0.297], ["O", 0.7039, 0.005, 0.368], ["O", 0.0906, 0.2292, 0.5109], ["O", 0.1742, 0.7805, 0.6724], ["O", 0.5861, 0.5304, 0.5882], ["O", 0.3836, 0.3943, 0.3818], ["O", 0.4242, 0.8815, 0.3803], ["O", 0.314, 0.2422, 0.5602], ["O", 0.0751, 0.8634, 0.851], ["O", 0.6252, 0.891, 0.4675], ["O", 0.4341, 0.6938, 0.5746], ["O", 0.519, 0.3168, 0.6287], ["Al", 0.3208, 0.9341, 0.6683], ["O", 0.0645, 0.3532, 0.6774], ["Al", 0.4086, 0.0135, 0.347], ["O", 0.9875, 0.4206, 0.488], ["O", 0.5039, 0.2117, 0.5332], ["O", 0.7225, 0.7982, 0.7388], ["Al", 0.1027, 0.2294, 0.6997], ["Si", 0.7344, 0.8141, 0.8025], ["Al", 0.9473, 0.2575, 0.5035], ["Al", 0.8849, 0.7152, 0.3601], ["Al", 0.4486, 0.4561, 0.4541], ["O", 0.3522, 0.0245, 0.7241], ["Al", 0.6867, 0.1472, 0.7429], ["Al", 0.7834, 0.1134, 0.5755], ["O", 0.2583, 0.5744, 0.7891], ["O", 0.1262, 0.0153, 0.4826], ["O", 0.5786, 0.4639, 0.4942], ["Al", 0.6021, 0.5429, 0.3577], ["O", 0.6441, 0.6661, 0.2227], ["O", 0.3414, 0.4793, 0.4963], ["O", 0.2151, 0.7093, 0.3127], ["O", 0.336, 0.4258, 0.8353], ["Si", 0.9098, 0.1229, 0.7894], ["O", 0.0659, 0.5656, 0.3967], ["O", 0.8204, 0.7444, 0.8201], ["O", 0.7053, 0.5833, 0.6834], ["Al", 0.2398, 0.3367, 0.5391], ["O", 0.5877, 0.5932, 0.4204], ["H", 0.7138, 0.7318, 0.2008], ["H", 0.8586, 0.9548, 0.272], ["H", 0.2066, 0.7899, 0.3072], ["H", 0.5618, 0.1087, 0.2749], ["H", 0.457, 0.7227, 0.8997], ["H", 0.318, 0.7133, 0.876], ["H", 0.974, 0.3898, 0.8542], ["H", 0.7899, 0.6905, 0.9117]]}, "structure_after_r2scan": {"lattice_angstrom": [[11.424, 0.0, 0.0], [-5.712, 9.894, 0.0], [0.0, 0.0, 25.846]], "sites_fractional": [["W", 0.1874, 0.6805, 0.0675], ["Se", 0.8539, 0.3474, 0.0025], ["Se", 0.8537, 0.3479, 0.132], ["W", 0.3536, 0.0143, 0.0673], ["Se", 0.0225, 0.6809, 0.0027], ["Se", 0.0205, 0.6804, 0.1321], ["W", 0.1869, 0.1805, 0.0673], ["Se", 0.8544, 0.849, 0.0034], ["Se", 0.8549, 0.8483, 0.1312], ["W", 0.3526, 0.5135, 0.0667], ["Se", 0.0204, 0.181, 0.0028], ["Se", 0.0207, 0.1813, 0.1322], ["W", 0.5204, 0.8483, 0.0667], ["Se", 0.1861, 0.5139, 0.0024], ["Se", 0.1874, 0.5138, 0.1321], ["W", 0.52, 0.3471, 0.0673], ["Se", 0.1871, 0.0141, 0.0024], ["Se", 0.1873, 0.0141, 0.132], ["W", 0.6865, 0.6801, 0.0672], ["Se", 0.3532, 0.3466, 0.0024], ["Se", 0.3536, 0.3479, 0.1319], ["W", 0.8534, 0.0154, 0.0676], ["Se", 0.5205, 0.6807, 0.0023], ["Se", 0.5183, 0.6809, 0.1307], ["W", 0.6871, 0.1808, 0.0674], ["Se", 0.3529, 0.8475, 0.0024], ["Se", 0.3544, 0.8479, 0.1319], ["W", 0.8544, 0.5144, 0.067], ["Se", 0.5204, 0.1807, 0.0027], ["Se", 0.5203, 0.1807, 0.132], ["W", 0.0217, 0.8472, 0.0672], ["Se", 0.6863, 0.5129, 0.0028], ["Se", 0.6874, 0.5133, 0.1314], ["W", 0.0205, 0.3477, 0.0674], ["Se", 0.6877, 0.0152, 0.0024], ["Se", 0.686, 0.0138, 0.1321], ["O", 0.5905, 0.1072, 0.4396], ["Al", 0.5775, 0.9558, 0.4153], ["O", 0.3628, 0.064, 0.6201], ["O", 0.7618, 0.2097, 0.5147], ["Al", 0.5676, 0.1065, 0.5095], ["Al", 0.8715, 0.7315, 0.6725], ["O", 0.7905, 0.2684, 0.3688], ["O", 0.1269, 0.7907, 0.5667], ["O", 0.3599, 0.9845, 0.5017], ["Al", 0.9992, 0.0667, 0.4823], ["Al", 0.6585, 0.278, 0.4029], ["O", 0.4395, 0.8794, 0.6517], ["Al", 0.6973, 0.4971, 0.6246], ["O", 0.3723, 0.6628, 0.8814], ["O", 0.8764, 0.876, 0.6557], ["Al", 0.9991, 0.839, 0.4491], ["O", 0.0359, 0.204, 0.8239], ["Al", 0.6634, 0.9882, 0.2959], ["O", 0.0112, 0.8823, 0.3774], ["O", 0.7371, 0.694, 0.3311], ["Al", 0.8035, 0.9527, 0.6905], ["Si", 0.052, 0.5831, 0.3349], ["O", 0.8772, 0.6409, 0.615], ["O", 0.1818, 0.787, 0.7742], ["Al", 0.3777, 0.7379, 0.3349], ["O", 0.5645, 0.7135, 0.6527], ["O", 0.7583, 0.9097, 0.2728], ["O", 0.5812, 0.7378, 0.8246], ["Si", 0.9276, 0.7178, 0.8499], ["O", 0.2, 0.3486, 0.7495], ["Al", 0.3176, 0.1213, 0.5063], ["Al", 0.6001, 0.6427, 0.7085], ["O", 0.2878, 0.5884, 0.6747], ["Si", 0.3443, 0.4632, 0.3318], ["O", 0.7584, 0.1538, 0.2698], ["O", 0.7157, 0.3905, 0.5746], ["O", 0.6699, 0.9894, 0.7178], ["Al", 0.0592, 0.5896, 0.4625], ["O", 0.929, 0.5819, 0.5207], ["Al", 0.8479, 0.1526, 0.3863], ["Al", 0.1018, 0.1911, 0.3149], ["O", 0.8342, 0.2087, 0.7748], ["O", 0.3306, 0.0192, 0.824], ["O", 0.8383, 0.028, 0.5278], ["O", 0.3575, 0.2501, 0.458], ["O", 0.9655, 0.2055, 0.335], ["O", 0.0683, 0.4488, 0.8479], ["O", 0.8737, 0.8932, 0.4638], ["Si", 0.4109, 0.1129, 0.773], ["O", 0.5107, 0.021, 0.2927], ["Al", 0.3665, 0.3757, 0.773], ["Al", 0.1142, 0.6094, 0.8144], ["Al", 0.2985, 0.5856, 0.5326], ["Al", 0.7032, 0.5234, 0.4441], ["O", 0.651, 0.4279, 0.3783], ["Si", 0.2086, 0.8675, 0.8304], ["O", 0.5982, 0.0673, 0.5782], ["O", 0.0548, 0.0282, 0.2895], ["O", 0.9709, 0.6609, 0.3219], ["Al", 0.3333, 0.2025, 0.628], ["O", 0.869, 0.6782, 0.9091], ["Al", 0.4091, 0.7149, 0.642], ["Al", 0.0581, 0.4027, 0.6131], ["O", 0.7362, 0.3871, 0.4584], ["O", 0.9249, 0.1519, 0.4427], ["Si", 0.998, 0.6432, 0.5784], ["O", 0.3146, 0.5743, 0.3556], ["O", 0.9511, 0.0911, 0.7278], ["Al", 0.6119, 0.0039, 0.6556], ["Al", 0.5509, 0.1801, 0.6132], ["O", 0.8576, 0.6694, 0.4259], ["Al", 0.2224, 0.8218, 0.5104], ["O", 0.4632, 0.1711, 0.3727], ["Si", 0.1215, 0.9863, 0.3359], ["Al", 0.5484, 0.3755, 0.5519], ["O", 0.9548, 0.7184, 0.7244], ["O", 0.4749, 0.5415, 0.7522], ["O", 0.6906, 0.7633, 0.5369], ["Al", 0.4143, 0.6077, 0.8186], ["O", 0.0638, 0.5586, 0.7382], ["O", 0.5286, 0.7975, 0.2998], ["O", 0.6347, 0.1668, 0.6707], ["Si", 0.7431, 0.8827, 0.497], ["O", 0.1876, 0.1361, 0.3654], ["O", 0.959, 0.6057, 0.8282], ["Al", 0.3502, 0.2252, 0.3922], ["O", 0.2268, 0.6664, 0.4995], ["Al", 0.6389, 0.7273, 0.282], ["Al", 0.1777, 0.4977, 0.722], ["O", 0.1063, 0.7723, 0.4588], ["Al", 0.1597, 0.3732, 0.8209], ["O", 0.9983, 0.4527, 0.2985], ["Al", 0.8219, 0.3964, 0.5171], ["O", 0.2238, 0.7514, 0.8614], ["Si", 0.0885, 0.7098, 0.7234], ["O", 0.4956, 0.5408, 0.3067], ["O", 0.0328, 0.537, 0.6042], ["Al", 0.8745, 0.2869, 0.3055], ["O", 0.567, 0.1564, 0.7784], ["O", 0.2082, 0.2052, 0.6611], ["O", 0.2395, 0.9524, 0.3248], ["O", 0.8102, 0.9733, 0.8129], ["O", 0.3905, 0.243, 0.77], ["O", 0.2051, 0.4444, 0.575], ["O", 0.9379, 0.2632, 0.5773], ["O", 0.7577, 0.013, 0.6296], ["Al", 0.5819, 0.6784, 0.5858], ["O", 0.2332, 0.3455, 0.2968], ["O", 0.7006, 0.0027, 0.3665], ["O", 0.0886, 0.2265, 0.51], ["O", 0.1711, 0.7782, 0.6714], ["O", 0.582, 0.5274, 0.587], ["O", 0.3755, 0.3901, 0.3825], ["O", 0.4218, 0.8794, 0.3784], ["O", 0.3159, 0.2437, 0.5594], ["O", 0.0712, 0.864, 0.8487], ["O", 0.6222, 0.8866, 0.4658], ["O", 0.4314, 0.6909, 0.5737], ["O", 0.5165, 0.3147, 0.6285], ["Al", 0.3175, 0.9319, 0.6667], ["O", 0.0614, 0.3522, 0.6766], ["Al", 0.4058, 0.0112, 0.3449], ["O", 0.9848, 0.4184, 0.4867], ["O", 0.5019, 0.2078, 0.5332], ["O", 0.7221, 0.797, 0.7379], ["Al", 0.1002, 0.229, 0.6991], ["Si", 0.7312, 0.8123, 0.8018], ["Al", 0.9452, 0.2551, 0.502], ["Al", 0.8833, 0.7133, 0.3591], ["Al", 0.4449, 0.4526, 0.4528], ["O", 0.347, 0.0246, 0.7217], ["Al", 0.6824, 0.1442, 0.7408], ["Al", 0.7818, 0.1111, 0.5742], ["O", 0.2543, 0.5742, 0.7887], ["O", 0.1244, 0.0127, 0.482], ["O", 0.5745, 0.4594, 0.4931], ["Al", 0.6018, 0.5424, 0.3566], ["O", 0.6486, 0.6546, 0.2256], ["O", 0.3382, 0.4761, 0.4954], ["O", 0.2127, 0.7053, 0.3106], ["O", 0.3331, 0.4261, 0.8345], ["Si", 0.9061, 0.1217, 0.788], ["O", 0.065, 0.5639, 0.3953], ["O", 0.8141, 0.7409, 0.8209], ["O", 0.7012, 0.5817, 0.6821], ["Al", 0.2371, 0.3343, 0.5385], ["O", 0.5844, 0.5891, 0.4195], ["H", 0.72, 0.7133, 0.2026], ["H", 0.8542, 0.9524, 0.2665], ["H", 0.2037, 0.784, 0.3021], ["H", 0.5504, 0.0991, 0.27], ["H", 0.4518, 0.7185, 0.9018], ["H", 0.3159, 0.7129, 0.877], ["H", 0.9764, 0.3945, 0.8597], ["H", 0.7947, 0.6931, 0.9157]]}, "definitions": "The barrier for holes is the channel's valence edge less the insulator's, and that for electrons is the insulator's conduction edge less the channel's. By our own rule, the glass's valence edge passes over one filled level for every 20 anions, which in oxides usually puts it 0.2 to 0.7 eV under the highest, and with nitrogen can put it further. Its conduction edge passes over up to as many empty levels that are spread over fewer than ten atoms.", "run_times": ["r²SCAN and HSE06 on the channel in our DFT code, 2 runs (3 to 12 atoms): 24 to 45 s each on 16 vCPUs (AMD EPYC, Intel Xeon).", "melt, quench and vibrations of the glass with PET-MAD, 6 runs (117 atoms): 1,820 to 1,961 s each on 4 vCPUs (AMD EPYC).", "r²SCAN relaxation of the glass in our DFT code, 6 runs (117 atoms): 81 to 266 s each on 16 vCPUs (AMD EPYC).", "levels of the glass in our DFT code, once with HSE06 and twice with dielectric-dependent PBE0, 6 runs (117 atoms): 115 to 319 s each on 16 vCPUs (AMD EPYC).", "melt and quench of the film with PET-MAD, 16 runs (155 atoms): 1,679 to 3,395 s each on 4 vCPUs (AMD EPYC, Intel Xeon).", "relaxation of the sheet on the film with PET-MAD and D3, 16 runs (191 atoms): 512 to 1,064 s each on 4 vCPUs (AMD EPYC).", "r²SCAN+rVV10 relaxation of the stack in our DFT code, 16 runs (191 atoms): 76 to 175 s each on 16 vCPUs (AMD EPYC, Intel Xeon)."]}